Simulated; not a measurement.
{"formula": "Y6ZnSb2", "space_group": "P-62m", "property": "Mössbauer parameters", "of": {"nucleus": "121Sb"}, "method": {"name": "r²SCAN+rVV10", "program": "dft", "known_error": "In our tests its isomer shifts missed 16 measured ones by 0.5 mm/s on average, and its quadrupole couplings missed 83 measured ones of various elements, three of them Sb's, by 10% in the median."}, "notes": ["The parameters are for atoms at rest. Velocities are for the γ ray of 37.13 keV. The coupling is eQVzz, for the ground level's tabulated quadrupole moment Q of −543 mb (Stone, IAEA, INDC(NDS)-0833, 2021).", "The hyperfine field rests on the calculated magnetic order, leaves out its orbital and dipolar parts, and isn't given as a value. At Sb in Pd₂MnSb it was 15% too large (Phys. Rev. C 13, OSTI 7362589).", "The isomer shift is against InSb, from the density at the nucleus by a straight line that is fitted to the measured shifts of 16 sites. In our tests that line put InSb itself at +0.47 mm/s, and not at zero. How well it ranks similar crystals hasn't been tested.", "Spin–orbit coupling is left out, which can move the gradients at and beside Sb. In our tests it moved some heavy elements' by next to nothing, and Bi's in Bi₂Se₃ by over half.", "The gradients are those of the magnetic state, whose order, uneven filling of the orbitals or slight distortion can give a site a gradient or an asymmetry that the structure's symmetry forbids.", "The remaining notes are on the crystal's structure and ground state.", "r²SCAN+rVV10 can give a metal moments that are too large, or that the real one lacks, and can choose the wrong order."], "values": {"sites": {"Sb": {"isomer_shift_mm_per_s": 1.79, "quadrupole_coupling_mm_per_s": 0.28, "Vzz_1e21_V_per_m2": -0.65, "asymmetry": 0, "Vzz_axis": "along c", "contact_hyperfine_field_T": null}}}, "structure": {"cell": {"a": 8.203, "c": 4.271}, "sites": [["Y", "3f", 0.4104, 0, 0], ["Y", "3g", 0.7572, 0, 0.5], ["Zn", "1a", 0, 0, 0], ["Sb", "2d", "1/3", "2/3", 0.5]], "relaxed_in": "r²SCAN+rVV10", "starting_structure": "a calculated one from the Alexandria database"}, "ground_state": {"method": "r²SCAN+rVV10", "program": "dft", "energy_above_hull_meV_per_atom": 0, "magnetic_order": "ferromagnetic"}, "notes_on_the_results": {"notes": ["At Sb the calculation gives a contact hyperfine field of +3.6 T, counted as positive along the crystal's net spin moment.", "By Löwdin's projections, Sb's valence shell holds 1.50 s and 3.96 p electrons, of which the p orbital along the axis of Vzz holds 1.32 electrons, and the two across it 1.32 each on average. These counts move charge from anions to cations, so they compare only between sites with like neighbours, and to about 0.03 electron. In our tests an imbalance of under 0.2 electron followed the gradient poorly. In a few test crystals an s electron was worth about −19 mm/s of shift, and a p electron +1."]}, "run_times": {"this_property": ["r²SCAN+rVV10 single point with electric field gradients, 2 runs (9 atoms, spin-polarised): 63 s (960 k-points) and 75 s (1,900 k-points) on 16 vCPUs (AMD EPYC).", "r²SCAN+rVV10 single point (9 atoms, 432 k-points, spin-polarised): 58 s on 16 vCPUs (AMD EPYC).", "Together these used 52 vCPU-minutes."]}}